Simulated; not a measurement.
{"formula": "Y8As3Te4Se", "space_group": "R-3m", "property": "orbital make-up of the electronic states", "method": {"name": "r²SCAN+rVV10, with Löwdin's projections of the states", "program": "our DFT code", "known_error": "In our tests on 61 crystals, our DFT code and VASP agreed within 0.05 eV on a centre and 1 point on a share nine times in ten, but another choice of orbitals often changes a share by 10 to 60% of itself, and typically moves a centre by 0.1 eV, or by 0.3 for an early metal's d and 0.7 for a metal's p."}, "notes": ["Our DFT code projects the states on free atoms' orbitals, made orthogonal by Löwdin's method, and our own script averages over energy, so counts and shares are approximate.", "A shell's centre is the mean energy of the middle 80% of its filled states, over all its element's atoms, and its marks are the means around their 10% and 90% points. Its count includes its share of the bonds, so a formally empty shell has one too.", "Energies are from the Fermi level, and states are counted down to −17 eV. A shell may have gaps between its marks, so its centre is a mean and needn't be a level. Weight in a distant band can pull a mark far out, and the centre too.", "Densities of states are of both spins, and are converged to about 5%, except beside narrow peaks and in dips. Those at the Fermi level are averaged over about 0.1 eV, so beside a steep edge they take in its tail.", "The rest of the states lies in shells that aren't named, such as most elements' outer s, or in no orbital, as between the atoms. Most metals' empty p shells aren't projected on, so their neighbours' counts and shares take in part of that weight.", "The d shell of Y is wide enough to take in part of the neighbours' states, so its weight in the filled states and at the Fermi level can be too high.", "These states are calculated without spin–orbit coupling, which would split Se 4p and Te 5p."], "values": {"filled_shells": {"Y 4d": {"electrons_per_atom": 2.1, "centre_eV": null, "lower_mark_eV": null, "upper_mark_eV": -0.3}, "As 4s": {"electrons_per_atom": 1.5, "centre_eV": -11.53, "lower_mark_eV": -11.7, "upper_mark_eV": -11.2}, "As 4p": {"electrons_per_atom": 3.9, "centre_eV": -3.46, "lower_mark_eV": -4.8, "upper_mark_eV": -2.7}, "Te 5s": {"electrons_per_atom": 1.6, "centre_eV": -12.54, "lower_mark_eV": -12.9, "upper_mark_eV": -12.0}, "Te 5p": {"electrons_per_atom": 4.6, "centre_eV": -4.15, "lower_mark_eV": -5.5, "upper_mark_eV": -2.8}, "Se 4p": {"electrons_per_atom": 4.6, "centre_eV": -5.17, "lower_mark_eV": -5.9, "upper_mark_eV": -4.0}}, "states_at_the_fermi_level_per_eV_per_atom": 0.33, "mean_states_per_eV_per_atom_in_ranges_from_the_fermi_level": {"−1.5 to 0 eV": 0.21, "−0.3 to 0 eV": 0.37, "0 to 0.3 eV": 0.37, "0 to 1.5 eV": 0.55}, "shares_at_the_fermi_level_percent": {"Y 4d": 84, "Te 5p": 6, "As 4p": 3, "Se 4p": 1, "the rest": 6}, "states_at_the_fermi_level_per_eV_per_atom_of_its_element": {"Y 4d": 0.55, "As 4s": 0.005, "As 4p": 0.053, "Te 5s": 0.004, "Te 5p": 0.073, "Se 4p": 0.045}}, "structure": {"cell": {"a": 8.35, "c": 21.135}, "sites": [["Y", "6c", 0, 0, 0.2388], ["Y", "18h", 0.1639, 0.8361, 0.0943], ["As", "9d", 0.5, 0, 0.5], ["Te", "3a", 0, 0, 0], ["Te", "9e", 0.5, 0, 0], ["Se", "3b", 0, 0, 0.5]], "relaxed_in": "r²SCAN+rVV10", "starting_structure": "a calculated one from the Alexandria database"}, "ground_state": {"method": "r²SCAN+rVV10", "program": "our DFT code", "energy_above_hull_meV_per_atom": 13, "magnetic_order": "none"}, "notes_on_the_results": {"notes": ["Part of Y 4d lies far down, among the s bands, which pull its lower mark down to −9.4 eV, and can pull its centre too, which comes out at −3.46 eV, so neither is given as a value.", "Within 1.5 eV of the Fermi level the density of states, per eV and atom and averaged over about 0.1 eV, is highest (0.90) at the upper end of that range. Within 1.5 eV of the Fermi level it is lowest (0.010) at the lower end of that range."]}, "run_times": {"this_property": ["Our DFT code, r²SCAN+rVV10 single point with density of states (16 atoms, 5×5×5 k-mesh, 10×10×10 k-mesh for the density of states): 62 s on 16 vCPUs (Intel Xeon)."]}}